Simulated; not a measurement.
{"formula": "C7H6O4S", "space_group": "P2_1/c", "property": "spin–orbit splittings at the band edges", "method": {"name": "r²SCAN with spin–orbit coupling", "program": "dft", "known_error": "In our tests on 11 semiconductors with no atom heavier than tellurium, r²SCAN's split-off energies were typically 5% under the measured ones (in Carrier and Wei, arXiv:cond-mat/0403409), while its gaps are usually too narrow, and its spin splittings have had only one test against measurement (Sakano et al., arXiv:1205.3005)."}, "notes": ["The bands, and so the gap, were made self-consistent with spin–orbit coupling, with no atom moved.", "The crystal has an inversion, which with time reversal keeps every level twofold, so no band's spins are split.", "Coordinates of k are in the reciprocal axes of the conventional cell.", "The remaining notes are on the crystal's structure and ground state.", "In a crystal of molecules, the gap in r²SCAN+rVV10 was typically 35 to 45% narrower than by G₀W₀ in our tests."], "values": {"r²SCAN_gap_without_the_coupling_eV": 3.1, "r²SCAN_gap_with_the_coupling_eV": 3.1, "valence_top_at": "near k = (0, 0.29, 0)", "conduction_bottom_at": "near k = (0.25, 0, −0.33)", "valence_spin_splitting_meV": 0, "valence_spin_splitting_coefficient_α_eV_Å": 0, "conduction_spin_splitting_meV": 0, "conduction_spin_splitting_coefficient_α_eV_Å": 0}, "structure": {"cell": {"a": 17.982, "b": 5.871, "c": 6.974, "beta": 97.35}, "sites": [["C", "4e", 0.0631, 0.178, 0.3111], ["C", "4e", 0.1389, 0.6116, 0.9661], ["C", "4e", 0.2119, 0.6663, 0.0743], ["C", "4e", 0.2395, 0.6172, 0.6129], ["C", "4e", 0.3128, 0.6187, 0.7106], ["C", "4e", 0.3393, 0.6629, 0.2462], ["C", "4e", 0.4104, 0.5906, 0.3532], ["H", "4e", 0.0159, 0.1491, 0.3914], ["H", "4e", 0.0558, 0.081, 0.1769], ["H", "4e", 0.0693, 0.1411, 0.7851], ["H", "4e", 0.2069, 0.0331, 0.0687], ["H", "4e", 0.3459, 0.0304, 0.2558], ["H", "4e", 0.5039, 0.6976, 0.4855], ["O", "4e", 0.0907, 0.7478, 0.417], ["O", "4e", 0.1323, 0.111, 0.4261], ["O", "4e", 0.4232, 0.1129, 0.8893], ["O", "4e", 0.4565, 0.7419, 0.9067], ["S", "4e", 0.2753, 0.0397, 0.6588]], "relaxed_in": "r²SCAN+rVV10", "starting_structure": "a measured one from the Crystallography Open Database"}, "ground_state": {"method": "r²SCAN+rVV10", "program": "dft", "energy_above_hull_meV_per_atom": 198, "magnetic_order": "none"}, "notes_on_the_results": {"notes": ["Without the coupling, neither edge is a threefold level that lies clear of the other bands, so no split-off energy is given.", "The remaining notes are on the crystal's structure and ground state.", "Its volume ends 8% smaller than in the measured structure from which it began. The calculation leaves out thermal and zero-point expansion."]}, "run_times": {"this_property": ["r²SCAN single point, 2 runs (72 atoms): 8 s (18 k-points) and 22 s (60 k-points) on 16 vCPUs (Intel Xeon).", "r²SCAN single point with band energies, 3 runs (72 atoms, 18 k-points): from 17 s (bands at 27 k-points) to 25 s (bands at 42 k-points) on 16 vCPUs (Intel Xeon), summing to 63 s.", "r²SCAN+SOC single point with band energies (72 atoms, 18 k-points, with a search for the band edges over many further k-points): 42 s on 16 vCPUs (Intel Xeon).", "Together these used 36 vCPU-minutes."]}}